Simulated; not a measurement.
{"formula": "NaPdGaO4", "space_group": "Imma", "property": "spin–orbit splittings at the band edges", "method": {"name": "r²SCAN with spin–orbit coupling", "program": "dft", "known_error": "In our tests on 11 semiconductors with no atom heavier than tellurium, r²SCAN's split-off energies were typically 5% under the measured ones (in Carrier and Wei, arXiv:cond-mat/0403409), while its gaps are usually too narrow, and its spin splittings have had only one test against measurement (Sakano et al., arXiv:1205.3005)."}, "notes": ["The bands, and so the gap, were made self-consistent with spin–orbit coupling, with no atom moved.", "The crystal has an inversion, which with time reversal keeps every level twofold, so no band's spins are split.", "Coordinates of k are in the reciprocal axes of the conventional cell.", "The remaining notes are on the crystal's structure and ground state.", "In our tests on compounds of Rh, Ir, Pd, Pt or Au with oxygen or a halogen, the gap in r²SCAN was typically 30 to 50% narrower than HSE06's, which may itself be too wide."], "values": {"r²SCAN_gap_without_the_coupling_eV": 1.39, "r²SCAN_gap_with_the_coupling_eV": 1.4, "valence_top_at": "Γ", "conduction_bottom_at": "zone-boundary point k = (0, 0, 1)", "valence_spin_splitting_meV": 0, "valence_spin_splitting_coefficient_α_eV_Å": 0, "conduction_spin_splitting_meV": 0, "conduction_spin_splitting_coefficient_α_eV_Å": 0}, "structure": {"cell": {"a": 5.98, "b": 6.214, "c": 8.719}, "sites": [["Na", "4e", 0, 0.25, 0.6378], ["Pd", "4a", 0, 0, 0], ["Ga", "4c", 0.25, 0.25, 0.25], ["O", "8h", 0, 0.0402, 0.2305], ["O", "8i", 0.2152, 0.25, 0.0177]], "relaxed_in": "r²SCAN", "starting_structure": "a guess, made by putting other elements into another crystal's structure, and relaxing or resizing it with learned potentials"}, "ground_state": {"method": "r²SCAN", "program": "dft", "energy_above_hull_meV_per_atom": 5, "magnetic_order": "none"}, "notes_on_the_results": {"notes": ["Without the coupling, neither edge is a threefold level that lies clear of the other bands, so no split-off energy is given."]}, "run_times": {"this_property": ["r²SCAN+SOC single point with band energies (14 atoms, 4×4×4 k-mesh, with a search for the band edges over many further k-points): 9 s on 16 vCPUs (Intel Xeon)."]}}